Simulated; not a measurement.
{"formula": "In2S3", "space_group": "I4_1/amd", "property": "pair of antisites", "of": {"defect": "In and S on each other's sites", "ends_as": "another defect, in which an exchanged atom lies far from the site that it was given", "charge": 0}, "method": {"name": "r²SCAN supercell, relaxed in a fixed cell", "program": "dft", "known_error": "It wasn't checked against measurement; in seven tests a larger cell changed it by up to 0.34 eV, and may change it by more where the two atoms aren't neighbours or leave their sites."}, "notes": ["Two nearby atoms of unlike elements, from among In and S, were exchanged in a supercell of 80 atoms that repeats every 10.9 Å, and all atoms were relaxed in the fixed cell.", "Only the neutral defect was calculated, though in a crystal with a gap a charged one may cost less.", "An element's sites are numbered in the order in which the structure lists them.", "The remaining notes are on the crystal's structure and ground state.", "The gap in r²SCAN is typically 20 to 30% too narrow, by our tests."], "structure": {"origin_choice": 2, "cell": {"a": 7.678, "c": 32.653}, "sites": [["In", "8c", 0, 0, 0], ["In", "8e", 0, 0.25, 0.2045], ["In", "16h", 0, 0.018, 0.6679], ["S", "16h", 0, 0.0066, 0.7493], ["S", "16h", 0, 0.0118, 0.0778], ["S", "16h", 0, 0.0217, 0.4129]], "relaxed_in": "r²SCAN", "starting_structure": "a measured one from the Crystallography Open Database"}, "values": {"energy_to_exchange_two_nearby_atoms_eV": 3.55}, "ground_state": {"method": "r²SCAN", "program": "dft", "energy_above_hull_meV_per_atom": 0, "magnetic_order": "none"}, "notes_on_the_results": {"notes": ["The cheapest pair that stays exchanged is In2–S2 (4.46 Å), whose exchange takes 3.55 eV.", "The exchanged In ends 1.8 Å from the site that it was given, so the energy is that of what the swap turns into, and not of a plain pair of antisites. The distances that shorten by 0.4 Å or more, to under 3.6 Å, are 1 S–S from 2.48 to 2.03 Å, 1 In–S from 4.52 to 2.63 Å, 2 In–S from 4.19 to 2.87 Å, 1 In–S from 4.02 to 2.83 Å and 1 S–S from 4.56 to 3.56 Å. Besides, 2 S and 2 In move by 0.6 to 1.8 Å.", "The crystal's gap in r²SCAN is 1.40 eV, and the swap leaves 4.0 electrons in it, about 0.4 eV above the valence band. Further filled levels lie up to about 0.2 eV above the valence band.", "A learned potential (PET-OMat) gave DFT its first guesses, and found no other low minimum by pushing the atoms around this pair, leaving aside any in which it goes back. Also relaxed: In1–S2 (4.53 Å) from its first guess, 0.49 eV higher; In2–S1 (4.56 Å), 0.52 eV higher; In1–S2 (4.53 Å) from a pushed guess, 0.62 eV higher; In2–S2 (4.52 Å), 0.77 eV higher; In3–S3 (2.66 Å), 1.12 eV higher; In3–S1 (2.66 Å), 1.18 eV higher; In3–S2 (4.84 Å), 1.49 eV higher; In1–S1 (2.68 Å), 1.99 eV higher; In2–S3 (4.67 Å), 2.01 eV higher. In3–S2 (2.56 Å), In1–S2 (2.54 Å), In2–S1 (2.48 Å) and In2–S3 (2.49 Å) don't count, since on relaxing one of the two atoms goes back to its own site. Further pairs were relaxed only with that potential, which puts In3–S3 (2.71 Å), In1–S1 (6.05 Å), another In1–S1 (6.05 Å) and In1–S3 (4.78 Å) higher, though it can misrank them, but can't rule out In1–S2 (4.68 Å). The relaxation kept any symmetry that the pair has, which may be all that stops its atoms from going back."]}, "run_times": {"this_property": ["The learned potential PET-OMat, relaxations of a supercell with an antisite pair, 2 runs (80 atoms): 1.7 min (7 defect positions) and 1.9 min (11 defect positions) on 16 vCPUs (AMD EPYC).", "r²SCAN relaxation in a fixed cell, 17 runs (80 atoms, 6 k-points): from 44 s (7 steps) to 3.8 min (21 steps) on 16 vCPUs (AMD EPYC), summing to 33 min.", "r²SCAN single point, 35 runs: from 15 s (40 atoms, 30 k-points) to 2.1 min (80 atoms, 6 k-points, spin-polarised) on 16 vCPUs (AMD EPYC), summing to 39 min.", "r²SCAN single point (40 atoms, 12 k-points): 21 s on 4 vCPUs (AMD EPYC).", "Together these used 20 vCPU-hours.", "Its runs, timed or not, include those on the perfect crystal."]}}